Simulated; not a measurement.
{"formula": "BaAu3Al", "space_group": "Immm", "property": "orbital make-up of the electronic states", "method": {"name": "r²SCAN, with Löwdin's projections of the states", "program": "our DFT code", "known_error": "In our tests on 61 crystals, our DFT code and VASP agreed within 0.05 eV on a centre and 1 point on a share nine times in ten, but another choice of orbitals often changes a share by 10 to 60% of itself, and typically moves a centre by 0.1 eV, or by 0.3 for an early metal's d and 0.7 for a metal's p."}, "notes": ["Our DFT code projects the states on free atoms' orbitals, made orthogonal by Löwdin's method, and our own script averages over energy, so counts and shares are approximate.", "A shell's centre is the mean energy of the middle 80% of its filled states, over all its element's atoms, and its marks are the means around their 10% and 90% points. Its count includes its share of the bonds, so a formally empty shell has one too.", "Energies are from the Fermi level, and states are counted down to −12 eV, or −17 for Ba 5p and Al 3p. A shell may have gaps between its marks, so its centre is a mean and needn't be a level. Weight in a distant band can pull a mark far out, and the centre too.", "Densities of states are of both spins, and are converged to about 5%, except beside narrow peaks and in dips. Those at the Fermi level are averaged over about 0.1 eV, so beside a steep edge they take in its tail.", "The rest of the states lies in shells that aren't named, such as most elements' outer s, or in no orbital, as between the atoms. Most metals' empty p shells aren't projected on, so their neighbours' counts and shares take in part of that weight.", "The empty d shell of Ba is projected on for the shares, and not for the counts.", "The d shell of Ba is wide enough to take in part of the neighbours' states, so its weight at the Fermi level can be too high.", "These states are calculated without spin–orbit coupling, which would split Au 5d and Ba 5p."], "values": {"filled_shells": {"Ba 5p": {"electrons_per_atom": 6.0, "centre_eV": -14.06, "lower_mark_eV": -14.3, "upper_mark_eV": -13.8}, "Au 5d": {"electrons_per_atom": 9.7, "centre_eV": -4.72, "lower_mark_eV": -6.0, "upper_mark_eV": -3.5}, "Al 3p": {"electrons_per_atom": 2.6, "centre_eV": -3.16, "lower_mark_eV": -6.7, "upper_mark_eV": -0.5}}, "states_at_the_fermi_level_per_eV_per_atom": 0.37, "mean_states_per_eV_per_atom_in_ranges_from_the_fermi_level": {"−1.5 to 0 eV": 0.25, "−0.3 to 0 eV": 0.34, "0 to 0.3 eV": 0.43, "0 to 1.5 eV": 0.49}, "shares_at_the_fermi_level_percent": {"Ba 5d": 30, "Al 3p": 23, "Au 5d": 9, "the rest": 37}, "states_at_the_fermi_level_per_eV_per_atom_of_its_element": {"Ba 5d": 0.56, "Au 5d": 0.059, "Al 3p": 0.44}}, "structure": {"cell": {"a": 6.932, "b": 8.216, "c": 8.633}, "sites": [["Ba", "4i", 0, 0, 0.2712], ["Au", "4j", 0.5, 0, 0.2482], ["Au", "8n", 0.3006, 0.1776, 0], ["Al", "4g", 0, 0.3374, 0]], "relaxed_in": "r²SCAN", "starting_structure": "a calculated one from the Alexandria database"}, "ground_state": {"method": "r²SCAN", "program": "our DFT code", "energy_above_hull_meV_per_atom": 61, "magnetic_order": "none"}, "notes_on_the_results": {"notes": ["Within 1.5 eV of the Fermi level the density of states, per eV and atom and averaged over about 0.1 eV, is highest (0.61) at +1.25 eV. Within 1.5 eV of the Fermi level it is lowest (0.093) at −1.40 eV."]}, "run_times": {"this_property": ["Our DFT code, r²SCAN single point with density of states, 2 runs (10 atoms, 7×7×7 k-mesh, 13×13×13 k-mesh for the density of states): 41 to 46 s each on 16 vCPUs (AMD EPYC).", "Of these, the runs added for the analysis of the shells (methods run: r²SCAN) used 11 vCPU-minutes.", "Of these, the runs added for the analysis of the Fermi level (methods run: r²SCAN) used 12 vCPU-minutes.", "A calculation may also rest on runs that weren't added for it."]}}